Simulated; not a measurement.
{"formula": "YAg2Sn2", "space_group": "P4/nmm", "property": "Bader charges", "method": {"name": "r²SCAN, with Bader's analysis of the density", "program": "our DFT code", "known_error": "In our tests on over 100 crystals, our DFT code's and VASP's mean charges of an element differed by 0.01 e in the median, and by about 0.3 e at most, in perchlorates, where our DFT code's match a calculation with all the electrons."}, "notes": ["Sites are numbered by element in the order of the structure's list, and are given only where an element's atoms differ by 0.05 e or more.", "A Bader charge is not an oxidation state: in a salt it's usually smaller, and in an alloy it also counts how the atoms share the space.", "Our own script averages the atoms' charges, and gives any maximum of the density on a bond between two like atoms of a non-metal or metalloid to those atoms.", "Electrons between the atoms, as in an electride, count as an atom's unless the density has a maximum there.", "The values leave out spin–orbit coupling.", "The remaining notes are on the crystal's structure and ground state.", "r²SCAN puts grey tin, the reference for Sn, about 0.1 eV per atom too far below white tin, the metal (against the real difference in Mehl et al., arXiv:2010.07168). So a metal's formation energy can be about 0.1 eV too high for each Sn atom, as our fit to measured intermetallics also finds, with a wide scatter. That changes its energy above the hull only where elemental Sn is a competing phase."], "values": {"mean_charges_e": {"Y": 1.71, "Ag": -0.55, "Sn": -0.3}, "charges_of_unlike_sites_e": {"Ag1": -0.41, "Ag2": -0.69, "Sn1": -0.01, "Sn2": -0.6}, "mean_basin_volumes_Å3": {"Y": 18.9, "Ag": 23.0, "Sn": 26.6}}, "structure": {"origin_choice": 2, "cell": {"a": 4.391, "c": 12.241}, "sites": [["Y", "2c", 0.25, 0.25, 0.2222], ["Ag", "2a", 0.75, 0.25, 0], ["Ag", "2c", 0.25, 0.25, 0.646], ["Sn", "2b", 0.75, 0.25, 0.5], ["Sn", "2c", 0.25, 0.25, 0.8602]], "relaxed_in": "r²SCAN", "starting_structure": "a guess, made by putting other elements into a known structure and scaling its cell"}, "ground_state": {"method": "r²SCAN", "program": "our DFT code", "energy_above_hull_meV_per_atom": 112, "magnetic_order": "none"}, "run_times": {"this_property": ["Our DFT code, r²SCAN single point with Bader charges (10 atoms, 384 k-points): 45 s on 4 vCPUs (Intel Xeon)."]}}